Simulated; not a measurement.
{"film": "amorphous In–Ga–Zn oxide (In:Ga:Zn = 2:1:1)", "defect": "one added H", "method": "Plane-wave PAW DFT in VASP 6.6.1, with the potentials In_d, Ga_d_GW, Zn, O and H, at 450 eV, in a periodic amorphous cell of about 72 metal atoms, made self-consistent at the one k-point (¼, ¼, ¼). Each run begins with a rough one in PBEsol, which in a charged cell gives a BRMIX warning, as it starts from neutral atoms. Every run is a single point at a structure that r²SCAN relaxed in our DFT code, in a cell that a learned potential had quenched. A defect's structure is a minimum from a search about one site. It needn't be the lowest there, nor its charge the stable one. The cell has one defect for about 100 O, and a uniform background cancels any charge. Its O are matched to the perfect film's by the least movement, which also names any vacant site, and a distance from the defect is from the nearest of that site and its H. r²SCAN and LAK are meta-GGAs, and HSE06 is a screened hybrid. A shift is a core electron's binding energy, as XPS sees it, less its element's mean in the perfect cell. An initial-state shift has no hole, and is that of the depth of r²SCAN's 1s level, for the metals too. A shift with the hole comes from the cost in total energy of taking an electron from one atom's O 1s, In 3d, Ga 2p or Zn 2p shell and out of the cell, while the valence electrons relax, without spin, and the atoms and the other core electrons are held. That cost less the 1s level's depth is set against its mean over eight O, or two atoms of that metal, drawn at random from the perfect cell, and the difference is added to the initial-state shift. A defect's cell is aligned with the perfect one on the levels of the half of the atoms that lie furthest from the defect. The atoms described are any hydroxyl's O, the nearest metal to any H on metal and, where electrons are trapped, the nearby metal or pair of metals whose spheres gain most s electrons in r²SCAN. Beside an H, those must also match the metals that hold the electrons in our DFT code. If that leaves no O or no metal, the most changed one is added, which is that within 4 Å whose 1s level the defect moves most, up or down. In, Ga and Zn count as bonded to O within 2.65, 2.35 and 2.5 Å, and to H within 2.45, 2.2 and 2.25, and H to O within 1.3.", "film's_making": "The film is modelled by 8 cubic, periodic and stoichiometric cells of 171 atoms, with no surface and no hydrogen of their own. A learned potential cooled each from a melt, at 10 K/ps from 1,900 to 700 K, at no pressure. r²SCAN relaxed the cells to zero pressure, though a cube keeps a shear stress of about 1 GPa, and aged them: it put a vacancy (neutral, and +2) or a proton at each O, or a hydride beside each metal atom, relaxed, undid that and relaxed again, and kept any form that was over 0.04 eV lower with no O–O or metal–metal bond. A wider search can still find lower ones. A sputtered or ALD film isn't made so, and its structure may differ.", "known_errors": "An initial-state shift can have the wrong sign beside a defect: in our first 450 or so defects, r²SCAN's hole added 0.4 to 1.0 eV at a hydroxyl, and took 0.3 to 1.0 eV from a metal with trapped electrons, 0.2 ± 0.1 from a hydride's metal and 0.1 ± 0.2 from an O beside a vacancy. Beside a charged defect that was alone, with no free carriers, the shifts would be roughly 0.2 eV higher for each positive charge and lower for each negative one, which can be 100% of them, and that isn't added. The few drawn atoms leave the zero of the shifts with a hole unsure by about 0.04 eV, or 8% of a shift of 0.5 eV. In five defects' cells, a cutoff of 600 eV or four k-points moved r²SCAN's shifts by at most 0.01 eV, or 2% of their mean size. Between gases, such shifts were within about 5% of those of PySCF with all electrons, though each metal had only two or three gases. No larger cell was tried, and no second code has repeated a film.", "lab_check": "Against hydroxyls' measured O 1s shifts in eight crystalline hydroxides and oxyhydroxides, r²SCAN's were 14% (0.16 eV) off on average, mostly too small, which passes our bar of 25%. LAK's and HSE06's were 12% off. In amorphous InGaZnO₄, ZnGa₂O₄ and ZnAl₂O₄, seven separations of O 1s from a metal's line, less the same in that metal's own oxide, were 92% (0.23 eV) off in r²SCAN, which misses that bar, though the sources themselves scatter by 0.1 to 0.3 eV. The shifts of metal–metal bonds in GaSe and InSe had the right sign and were 33% too small, but are too few for a test. No shift at a vacancy or a hydride was checked.", "series": "XPS shifts: added H atoms in amorphous In–Ga–Zn oxide (In:Ga:Zn = 2:1:1)", "cell": {"name": "cell 3, site 140", "atoms_with_no_defect": "In36 Ga18 Zn18 O99", "side_Å": 13.0, "film's_density_g/cm³": 6.1}, "charge": "−1", "hydrogen_is": "a hydroxyl", "atoms_within_4_Å_of_the_defect_or_described_below,_by_their_numbers_in_this_cell,_xyz_in_Å": "H 171: 0.00 0.00 0.00; O 107: -0.04 -0.96 -0.26; O 140: -0.47 1.59 0.51; Ga 38: -1.46 1.50 -1.03; Ga 45: 0.32 -1.90 1.41; O 156: 1.07 -0.42 2.24; Zn 54: -1.86 -1.27 -1.20; Zn 65: 1.55 -1.44 -1.56; Zn 60: -0.61 0.80 2.43; Zn 57: 2.36 0.69 1.07; O 132: -1.13 0.33 -2.43; O 131: 2.87 -0.66 -0.22; O 79: -1.88 -0.59 2.26; O 129: -2.98 0.45 -0.52; Zn 67: 0.49 3.29 0.73; O 162: 1.38 -3.15 0.59; O 144: 2.31 2.58 0.68; Zn 55: -3.45 0.09 1.41; O 92: 1.95 -0.39 -3.17; O 89: 0.48 -3.17 -2.22; In 14: -2.12 -3.43 0.66", "about_this_form": ["In r²SCAN this form's highest filled level lies over the conduction edge or within 0.3 eV of it, so in a larger cell the band may take its electrons.", "Its H is bonded as at charge +1, and metals nearby trap the two further electrons. Except in Ga-rich films with no In, such forms nearly always lie over their site's form at +1 in HSE06, even with the Fermi level at the conduction edge."], "atoms": [{"line": "O 1s of atom 107", "is": "a hydroxyl's O", "neighbours_(and_how_many_O_each_metal_has)": "Ga at 1.95 Å (4 O), Zn at 2.08 Å (4 O), Zn at 2.10 Å (5 O); H at 0.992 Å", "from_the_defect_Å": 0.99, "in_the_perfect_film": "Ga at 1.86 Å (4 O), Zn at 1.88 Å (4 O), In at 2.10 Å (5 O)", "moved_from_there_Å": 1.68, "initial-state_shift_in_r²SCAN_eV": 1.03, "of_which_the_change_from_the_perfect_film_eV": 1.15, "shift_with_the_hole_eV": {"r²SCAN": 1.56, "LAK": 1.62, "HSE06": 1.51}}, {"line": "In 3d of atom 14", "is": "a metal with a share of the trapped electrons", "neighbours": "O at 2.21, 2.23, 2.28 and 2.49 Å; nearest metal Zn at 2.86 Å", "from_the_defect_Å": 4.08, "in_the_perfect_film": "O at 2.09, 2.10, 2.12, 2.20 and 2.36 Å; nearest metal Zn at 2.89 Å", "moved_from_there_Å": 0.46, "s_electrons_gained_in_r²SCAN": 0.21, "initial-state_shift_in_r²SCAN_eV": 0.25, "of_which_the_change_from_the_perfect_film_eV": 0.05, "shift_with_the_hole_eV": {"r²SCAN": -0.47, "LAK": -0.5, "HSE06": -0.61}}], "other_atoms_within_4_Å": {"columns": "the atom (and its neighbours), its distance from the defect in Å, its initial-state shift in r²SCAN, and the change in that from the perfect film, in eV", "rows": ["O 140 (GaZn2) 1.74 0.24 0.19", "Ga 38 (4 O) 2.34 0.22 -0.01", "Ga 45 (4 O) 2.39 0.20 0.36", "O 156 (InGaZn2) 2.52 0.39 -0.05", "Zn 54 (4 O) 2.56 0.69 0.53", "Zn 65 (5 O, was 4 O) 2.62 -0.04 -0.21", "Zn 60 (4 O) 2.63 0.00 0.30", "Zn 57 (4 O) 2.68 0.00 0.00", "O 132 (InGaZn2) 2.70 -0.17 -0.51", "O 131 (In2Zn2) 2.95 -0.28 -0.30", "O 79 (InZn2) 3.00 -0.54 0.26", "O 129 (Ga2Zn2) 3.06 0.83 -0.13", "Zn 67 (4 O) 3.41 -0.29 0.17", "O 162 (InGaZn) 3.49 -0.40 0.13", "O 144 (GaZn2, was GaZn3) 3.53 0.00 0.12", "Zn 55 (4 O) 3.72 -0.40 -0.04", "O 92 (In3Zn) 3.74 0.01 0.10", "O 89 (InZn3) 3.90 0.37 -0.14"]}, "initial-state_shifts_in_r²SCAN_of_the_cell's_98_O_other_than_a_hydroxyl's": {"mean_change_from_the_perfect_film_of_the_10_within_4_Å_eV": -0.03, "greatest_eV": {"here": 0.83, "at_the_same_sites_in_the_perfect_film": 0.96}, "number_over_+0.8_eV": {"here": 1, "at_the_same_sites_in_the_perfect_film": 1}}, "rough_addition_to_the_shifts_beside_the_defect_if_it_were_alone,_with_no_background_or_free_carriers,_as_a_point_charge_in_the_film's_calculated_static_permittivity_eV": -0.19, "mean_seconds_for_one_hole_on_16_vCPUs,_with_the_last_two_starting_from_r²SCAN's_orbitals": {"the start in PBEsol": 320, "r²SCAN": 530, "LAK": 622, "HSE06": 3148}, "run_times": ["r²SCAN ground state, with core levels and field gradients, in VASP, 2 runs (171 to 172 atoms): 535 to 623 s each on 16 vCPUs (Intel Xeon).", "single points with a core hole in r²SCAN, then LAK, then HSE06, in VASP, 2 runs (172 atoms): 4,359 to 4,884 s each on 16 vCPUs (AMD EPYC, Intel Xeon).", "LAK ground state, with core levels and field gradients, in VASP (172 atoms): 550 s on 16 vCPUs (AMD EPYC).", "HSE06 ground state, with core levels and field gradients, in VASP (172 atoms): 2,714 s on 16 vCPUs (AMD EPYC)."]}